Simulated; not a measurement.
{"formula": "CaZnOS", "space_group": "P6_3mc", "property": "point defect", "of": {"defect": "F on O's site"}, "method": {"name": "r²SCAN supercell at one k-point, searched from several starting structures in PBEsol, relaxed in VASP, given its energies by single points in our DFT code, corrected for its size, and set against HSE06's band edges", "program": "VASP 6.6.1 for the supercells' structures, with our DFT code for their energies, our DFT code for the band edges and the permittivity, and pydefect 0.10.1 for the correction", "known_error": "Twenty donors' levels were 0.15 eV from measured ones on average, but the seven deeper than 0.1 eV were 0.4 off and the worst 1.4; formation energies were 0.5 eV off for Schottky and Frenkel pairs, nearly all in halides, and a like calculation of neutral oxygen vacancies was 0.8 eV off. All those tests but the oxygen vacancies' had VASP's energies for the supercells, and not our DFT code's. The cells weren't relaxed again in our DFT code, which would usually change the energies only slightly."}, "notes": ["Charges from +1 to −1 were calculated, in a supercell of 56 atoms whose images lie 9.9 Å apart. There, at one mean-value k-point, away from Γ, VASP relaxed twelve defect structures with PBEsol, and then, with r²SCAN, the best at each charge that the defect held. A relaxation stops, often at its first step in the second functional, once it is predicted to gain under 4 meV more in the first or 8 meV in the second, and that gain is counted. One that runs out of steps may have up to 50 meV left. The size correction (after Kumagai and Oba) uses a static permittivity of 10.3.", "The remaining notes are on the crystal's structure and ground state.", "The gap in r²SCAN is typically 20 to 30% too narrow, by our tests."], "caution": "Some of these results are doubtful; see the notes after them.", "structure": {"cell": {"a": 3.75, "c": 11.333}, "sites": [["Ca", "2b", "1/3", "2/3", 0], ["Zn", "2a", 0, 0, 0.229], ["O", "2a", 0, 0, 0.0616], ["S", "2b", "1/3", "2/3", 0.3107]], "relaxed_in": "r²SCAN", "starting_structure": "a calculated one from the Materials Project"}, "values": {"host_band_gap_eV": 4.04, "stable_charges": null, "transition_levels": [{"charges": "+1/0", "above_valence_band_eV": null, "below_conduction_band_eV": null}, {"charges": "0/-1", "above_valence_band_eV": null, "below_conduction_band_eV": null}], "formation_energy_with_fermi_level_at_valence_band_top_eV": {"+1": -1.49, "0": null, "-1": 5.27}, "formation_energy_with_fermi_level_in_mid_gap_eV": 0.53, "growth_for_these_energies": {"favours_the_defect": "most", "chemical_potentials_from_elements_at_0_K_eV": {"F": -4.89, "O": -3.48}, "in_equilibrium_with": ["the phases into which the crystal would decompose, in its place", "elemental Zn", "solid CaO from the Materials Project", "solid ZnS from the Materials Project", "solid CaF₂ from the Materials Project", "solid CaS from the Materials Project"]}, "unpaired_electrons": {"+1": 0, "0": 1, "-1": 0}}, "ground_state": {"method": "r²SCAN", "program": "our DFT code", "energy_above_hull_meV_per_atom": 5, "magnetic_order": "none"}, "notes_on_the_results": {"notes": ["Aligned by the mean electrostatic potential, HSE06's valence-band top lies 0.49 eV below r²SCAN's, and its conduction-band bottom 0.15 eV above r²SCAN's, whose gap is 3.40 eV with the supercell's settings. Unless it is said below, a deep level stays put while those edges move, so its depth changes by that edge's shift.", "The formation energies and levels are from single points in our DFT code with r²SCAN, at the same k-point, on the structures that VASP relaxed: the perfect cell's and the defect's at charges of +1, 0 and −1, and also as the trapped electron distorts it. The elements' energies are our DFT code's too, as the chemical potentials are. The structures, the spins, the orbitals that decide which states count and the relaxation that follows a capture are VASP's. So are r²SCAN's own gap and band edges above.", "At a charge of +1, it has 1 Zn at 2.12 Å and 3 Ca at 2.40 Å, where O had 1 Zn at 1.90 Å and 3 Ca at 2.28 Å. At a charge of −1, it has 3 Ca at 2.20 to 2.30 Å, 1 Zn at 2.56 Å and 2 O at 2.57 Å, where O had 1 Zn at 1.90 Å and 3 Ca at 2.28 Å (of which 1 Ca is now 4.39 Å away), and lies 1.9 Å off the site. At a charge of 0 the defect has the localised electron. 46% of its orbital is on one Zn, with 31% in all on three S and 10% on one F nearby. The Zn's bond to F, of 2.12 Å, lengthens by 0.49 Å, and its 3 bonds to S, of 2.27 Å, lengthen by 0.14 Å.", "These energies put the crystal 5 meV per atom above its competing phases of other formulas, which is within the functional's error, so it is taken as level with them, which narrows the chemical potentials' range or fixes them.", "The following capture's numbers are only for information, and aren't settled, since the energy of one of its two charges isn't. At a charge of 0 the defect can capture a hole from the valence-band top, which frees 3.29 eV. The atoms then move, by 4.2 amu^½ Å in mass-weighted distance, and give 1.47 eV to phonons, so the emission peaks at 1.82 eV. Of that relaxation, 0.23 eV is the correction for the cell's size, mostly for the ions' polarisation beyond it. The motion and its forces are only those within the cell. By the forces that set off that motion, the phonons' mean energy is 30 meV, and so the Huang–Rhys factor is 49. That makes the band 0.50 eV wide at half its height in the cold, and 0.69 eV at 300 K. The two states' parabolas cross 0.56 eV up, which is the classical barrier to capture without light. Any error in HSE06's gap passes into these energies.", "At a charge of 0 the electron is loosely trapped. In our tests such ones came out up to 1.1 eV deeper than in HSE06, so that charge's energy and levels aren't settled.", "These numbers aren't settled, and are only for information. The charges that came out stable are +1, 0 and −1. With the Fermi level at the valence-band top, the formation energy came out at 1.80 eV at a charge of 0. A localised carrier's energy is from an orbital of the distorted cell without it, and moves with its band edge from r²SCAN to HSE06. Counted from the valence-band top, the runs put the level (+1/0) at 3.29 eV and the level (0/−1) at 3.47 eV.", "F₂ and O₂ are taken as no richer than at 1000 K and 1 bar, and all else is at 0 K. With the Fermi level less than 1.49 eV above the valence-band top its energy is below zero, so it would form until it had pushed the Fermi level back.", "Only the nearest neighbours are listed, so longer bonds may be left out. HSE06 often makes so wide a gap too narrow, by a few tenths of an eV or, in the widest, by over 2 eV, so levels may lie further from one edge or both than is given, and one just inside the true gap may be missed. The edges' error also passes into the formation energies of charged states, and of those with a shallow or localised carrier."]}, "run_times": {"this_property": ["Our DFT code, r²SCAN single point (8 atoms, 72 k-points): 8 s on 4 vCPUs (Intel Xeon Platinum 8223CL).", "Our DFT code, HSE06 single point (8 atoms, 50 k-points): 16 s on 16 vCPUs (Intel Xeon).", "Our DFT code, r²SCAN single point with band energies (8 atoms, 192 k-points, bands at 4 k-points): 11 s on 4 vCPUs (Intel Xeon).", "Our DFT code, r²SCAN DFPT Γ-point phonons, permittivity and Born charges with their ground state (8 atoms, 72 k-points, further k-points of its own for the field's response): 42 s on 4 vCPUs (AMD EPYC).", "pydefect, finite-size charge corrections, 16 runs: 1 to 4 s each on 4 vCPUs (AMD EPYC), summing to 41 s.", "Our DFT code, r²SCAN single point, 5 runs (56 atoms, 1 k-point): from 30 s (charged cell) to 65 s (spin-polarised) on 4 vCPUs (Intel Xeon), summing to 3.2 min.", "Our DFT code, r²SCAN single point with band energies (8 atoms, 192 k-points, bands at 17 k-points): 14 s on 4 vCPUs (Intel Xeon).", "Its runs, timed or not, include those on the perfect crystal, and any on an element, but not those behind its hull of competing phases."]}}